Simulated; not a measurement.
{"formula": "GaSe", "space_group": "P6_3/mmc", "property": "point defect", "of": {"defect": "P on Se's site"}, "method": {"name": "DD-RSH-CAM supercell at one k-point, with the atoms held where r²SCAN+rVV10 left them after a search in PBEsol, and corrected for its size", "program": "VASP 6.6.1, with our DFT code for the band gap and the permittivities, and pydefect 0.10.1 for the correction", "known_error": "Four deep acceptors' levels were 0.4 to 1.2 eV deeper than measured."}, "notes": ["Charges from +1 to −1 were calculated, in a supercell of 56 atoms whose images lie 9.9 Å apart. There, at one mean-value k-point, away from Γ, VASP relaxed seven defect structures with PBEsol, and then, with r²SCAN+rVV10, the best at each charge that the defect held. A relaxation stops, often at its first step in the second functional, once it is predicted to gain under 4 meV more in the first or 8 meV in the second, and that gain is counted. One that runs out of steps may have up to 50 meV left. The size correction (after Kumagai and Oba) uses a static permittivity of 6.0 to 10.3 by axis.", "Only the nearest neighbours are listed, so longer bonds may be left out.", "The remaining notes are on the crystal's structure and ground state.", "The gap in r²SCAN+rVV10 is typically 20 to 30% too narrow, by our tests."], "caution": "Some of these results are doubtful; see the notes after them.", "values": {"host_band_gap_eV": 2.2, "stable_charges": [0, -1], "transition_levels": [{"charges": "0/-1", "above_valence_band_eV": null, "below_conduction_band_eV": null}]}, "structure": {"cell": {"a": 3.754, "c": 16.115}, "sites": [["Ga", "4f", "1/3", "2/3", 0.1745], ["Se", "4f", "1/3", "2/3", 0.6027]], "relaxed_in": "r²SCAN+rVV10", "starting_structure": "a measured one from the Crystallography Open Database"}, "ground_state": {"method": "r²SCAN+rVV10", "program": "our DFT code", "energy_above_hull_meV_per_atom": 0, "magnetic_order": "none"}, "notes_on_the_results": {"notes": ["VASP then ran DD-RSH-CAM on three of the defect's structures and on the perfect cell, with the atoms held. Those are the states that were stable in r²SCAN or might become so, and the hybrid hasn't tested any other charge. The valence-band top is the perfect cell's highest level, moved by r²SCAN's step from its k-point to the true top, and the gap of 2.2 eV is DD-RSH-CAM's by our DFT code. DD-RSH-CAM's share of exact exchange falls from 100% at short range to 15% at long range, which is the inverse of the crystal's electronic permittivity, and is half way between at 0.4 Å.", "A carrier that is widely spread in r²SCAN isn't shown to be localised in the hybrid. In so small a cell its exchange with itself and the size correction then make its level too deep, so that isn't settled. In our tests such acceptors came out 0.15 to 0.35 eV deeper than measured.", "As the Fermi level rises through the gap, the defect's charge goes from 0 to −1. (0/−1) isn't settled, and came out 0.43 eV above the valence-band top and 1.77 eV below the conduction-band bottom. No positive state was found to be stable in the gap (though the crossing (+1/0) lies only 0.22 eV inside the valence band).", "Counting from the valence-band top, the study from r²SCAN+rVV10's energies, in HSE06's gap of 1.9 eV, has (0/−1) shallow, about 0.063 eV from the valence-band top by a hydrogen-like model.", "At a charge of −1, it has 3 Ga at 2.33 Å, where Se had 3 Ga at 2.46 Å. At a charge of 0, with one unpaired electron and 37% of the atoms' spin on one P, it has 3 Ga at 2.32 Å, where Se had 3 Ga at 2.46 Å."]}, "run_times": {"this_property": ["Our DFT code, r²SCAN DFPT permittivity and Born charges with their ground state (8 atoms, 128 k-points, 432-point k-mesh for the density and further k-points of its own for the field's response): 32 s on 16 vCPUs (AMD EPYC).", "Our DFT code, RPA@r²SCAN dielectric matrix at one q-point with its ground state (8 atoms, 4 k-points, 820 empty bands, 150 eV screening cutoff): 10 s on 16 vCPUs (AMD EPYC).", "Our DFT code, DD-RSH-CAM single point (8 atoms, 98 k-points): 36 s on 16 vCPUs (AMD EPYC).", "Our DFT code, DD-RSH-CAM's screened stand-in single point with band energies (8 atoms, 98 k-points, bands at 3 k-points): 62 s on 16 vCPUs (AMD EPYC).", "Our DFT code, r²SCAN single point, 2 runs (8 atoms): 7 s (72 k-points) and 7 s (300 k-points) on 4 vCPUs (AMD EPYC).", "Our DFT code, r²SCAN single point with band energies, 3 runs (8 atoms): from 6 s (72 k-points, bands at 8 k-points) to 11 s (72 k-points, bands at 56 k-points) on 4 vCPUs (AMD EPYC), summing to 23 s.", "Our DFT code, HSE06 single point with band energies (8 atoms, 98 k-points, bands at 3 k-points): 51 s on 16 vCPUs (AMD EPYC).", "Our DFT code, r²SCAN DFPT Γ-point phonons, permittivity and Born charges with their ground state (8 atoms, 128 k-points, 432-point k-mesh for the density and further k-points of its own for the field's response): 32 s on 16 vCPUs (AMD EPYC).", "pydefect, finite-size charge corrections, 8 runs: 2 to 3 s each on 4 vCPUs (AMD EPYC), summing to 18 s.", "Its runs, timed or not, include those on the perfect crystal, and the semilocal search for the defect's structures."]}}